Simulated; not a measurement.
{"formula": "MnSeO4", "space_group": "Cmcm", "property": "magnetic ordering temperature, exchange couplings and magnons", "method": {"name": "r²SCAN+U (U = 1.7 eV on Mn) fit to collinear orders' energies, with a classical Monte Carlo", "program": "The DFT code and UppASD 6.0.2", "known_error": "On oxides and fluorides with a U it was mostly too low, and came within a quarter of the measured ordering temperature for 7 of 9 in our first test but only 1 of 11 in a second, where it gave 0.1 to 2 times the measured one, and it was far too high for a ferromagnetic iodide."}, "notes": ["The couplings are from the energies of collinear orders, with the relaxed crystal held. 15 runs were made, in cells of up to 24 atoms. The k-meshes have 30 to 60 points.", "The magnons are from linear spin-wave theory without anisotropy.", "The Curie–Weiss temperature is much rougher than an ordering temperature, and can have the wrong sign where couplings compete.", "A coupling's neighbours are the number of such pairs that an atom of its first site has, on average.", "With the same couplings, quantum spins S would have mean-field and Curie–Weiss temperatures (S + 1)/S times as large as these classical ones.", "With a U the couplings and magnons may still be too strong. Classical spins order too low, which can hide that in the temperature.", "The remaining notes are on the crystal's structure and ground state.", "In our tests on oxides of divalent Mn or Ni, the gap in r²SCAN with a U was mostly too narrow, by up to 1.8 eV.", "r²SCAN+U can choose the wrong magnetic order, or give one to a crystal that really has none."], "values": {"neel_temperature_K": 26, "mean_field_temperature_K": 35, "curie_weiss_temperature_K": -52, "model_keeps_the_order": true, "magnon_bandwidth_meV": 5.1, "fastest_magnon_speed_km_per_s": 2.6, "slowest_magnon_speed_km_per_s": 0.53, "mean_spins_with_what_they_induce_μB": {"Mn": 5.0}, "chief_couplings": [{"pair": "Mn–Mn", "distance_Å": 3.41, "neighbours": 2, "spins": "opposed", "J_meV": -1.0}, {"pair": "Mn–Mn", "distance_Å": 5.02, "neighbours": 4, "spins": "parallel", "J_meV": 0.19}, {"pair": "Mn–Mn", "distance_Å": 5.57, "neighbours": 2, "spins": "parallel", "J_meV": -1.43}, {"pair": "Mn–Mn", "distance_Å": 6.07, "neighbours": 8, "spins": "opposed", "J_meV": -1.08}, {"pair": "Mn–Mn", "distance_Å": 6.53, "neighbours": 4, "spins": "opposed", "J_meV": -0.18}, {"pair": "Mn–Mn", "distance_Å": 6.82, "neighbours": 2, "spins": "parallel", "J_meV": -0.05}]}, "measured": ["Measured: Néel temperature 20.5 K (α, NiSO4 type)."], "structure": {"cell": {"a": 5.565, "b": 8.361, "c": 6.816}, "sites": [["Mn", "4a", 0, 0, 0], ["Se", "4c", 0, 0.3539, 0.25], ["O", "8f", 0, 0.2485, 0.0489], ["O", "8g", 0.2436, 0.4706, 0.25]], "relaxed_in": "r²SCAN+U (U = 1.7 eV on Mn)", "starting_structure": "a calculated one from the Materials Project"}, "ground_state": {"method": "r²SCAN+U", "program": "dft", "energy_above_hull_meV_per_atom": 60, "magnetic_order": "antiferromagnetic"}, "notes_on_the_results": {"notes": ["They are fitted to E = −Σ J e·e over pairs of unit vectors, so a positive J favours parallel spins. There are 6 couplings, out to 6.8 Å, which take in those of longer bonds. The fit misses the energies by 0.01 meV per spin, where those energies span 11 meV per spin.", "All of one atom's couplings add up to: Mn +9.16 meV. In such a sum each counts as positive where it favours this order. In the model, parallel spins lie 11 meV per spin above this order, with the structure held.", "In the model this order is stable against every small turn, so no spiral, canting or other order lies lower."]}, "run_times": {"this_property": ["r²SCAN+U single point, 13 runs (spin-polarised): from 17 s (12 atoms, 60 k-points) to 34 s (24 atoms, 30 k-points) on 4 vCPUs (AMD EPYC), summing to 5.6 min.", "r²SCAN+U single point, 2 runs (24 atoms, 36 k-points, spin-polarised): 12 to 15 s each on 16 vCPUs (AMD EPYC).", "UppASD, classical Heisenberg Monte Carlo temperature scan with the model's ground state and spin waves (2 spins and 22 couplings per cell, supercells of some thousands of spins): 17 s on 16 vCPUs (Intel Xeon).", "Together these used 34 vCPU-minutes."]}}